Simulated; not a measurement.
{"formula": "C6H10N4O4", "space_group": "P-1", "property": "orbital make-up of the electronic states", "method": {"name": "r²SCAN+rVV10, with Löwdin's projections of the states", "program": "our DFT code", "known_error": "In our tests on 61 crystals, our DFT code and VASP agreed within 0.05 eV on a centre and 1 point on a share nine times in ten, but another choice of orbitals often changes a share by 10 to 60% of itself, and typically moves a centre by 0.1 eV, or by 0.3 for an early metal's d and 0.7 for a metal's p."}, "notes": ["Our DFT code projects the states on free atoms' orbitals, made orthogonal by Löwdin's method, and our own script averages over energy, so counts and shares are approximate.", "A shell's centre is the mean energy of the middle 80% of its filled states, over all its element's atoms, and its marks are the means around their 10% and 90% points. Its count includes its share of the bonds, so a formally empty shell has one too.", "Energies are from the valence-band top, and states are counted down to −12 eV. A shell may have gaps between its marks, so its centre is a mean and needn't be a level. Weight in a distant band can pull a mark far out, and the centre too.", "The shares of the highest filled and the lowest empty state are means over any states that are degenerate with them. Those within 0.3 eV can differ, since a flatter band nearby can outweigh that state.", "The rest of the states lies in shells that aren't named, such as most elements' outer s, or in no orbital, as between the atoms."], "caution": "Some of these results are doubtful; see the notes after them.", "values": {"filled_shells": {"C 2p": {"electrons_per_atom": 2.4, "centre_eV": -6.31, "lower_mark_eV": -10.2, "upper_mark_eV": -2.8}, "H 1s": {"electrons_per_atom": 0.6, "centre_eV": -6.24, "lower_mark_eV": -9.9, "upper_mark_eV": -3.4}, "O 2p": {"electrons_per_atom": 4.5, "centre_eV": -4.2, "lower_mark_eV": -8.1, "upper_mark_eV": -1.1}, "N 2p": {"electrons_per_atom": 3.4, "centre_eV": -5.31, "lower_mark_eV": -10.1, "upper_mark_eV": -1.3}}, "shares_within_0.3_eV_of_the_valence_band_top_percent": {"O 2p": 57, "N 2p": 27, "C 2p": 4, "H 1s": 2, "the rest": 10}, "shares_within_0.3_eV_of_the_conduction_band_bottom_percent": {"N 2p": 42, "O 2p": 29, "C 2p": 26, "H 1s": 1, "the rest": 3}, "shares_of_the_highest_filled_state_percent": {"O 2p": 56, "N 2p": 28, "C 2p": 5, "H 1s": 1, "the rest": 10}, "shares_of_the_lowest_empty_state_percent": {"N 2p": 41, "O 2p": 29, "C 2p": 26, "H 1s": 1, "the rest": 3}}, "structure": {"cell": {"a": 7.06, "b": 7.341, "c": 8.51, "alpha": 88.39, "beta": 85.49, "gamma": 68.49}, "sites": [["C", "2i", 0.1495, 0.1106, 0.1085], ["C", "2i", 0.1569, 0.574, 0.2419], ["C", "2i", 0.185, 0.8836, 0.3153], ["C", "2i", 0.248, 0.6276, 0.5072], ["C", "2i", 0.2735, 0.9509, 0.5523], ["C", "2i", 0.2928, 0.7596, 0.6097], ["H", "2i", -0.0038, 0.6298, 0.2177], ["H", "2i", 0.0408, 0.2363, 0.1731], ["H", "2i", 0.1146, 0.1135, 0.9867], ["H", "2i", 0.1976, 0.4292, 0.294], ["H", "2i", 0.2508, 0.5691, 0.1332], ["H", "2i", 0.3048, 0.1037, 0.1172], ["H", "2i", 0.2929, 0.2129, 0.5957], ["H", "2i", 0.3544, 0.0407, 0.7498], ["H", "2i", 0.3823, 0.423, 0.823], ["H", "2i", 0.4774, 0.2916, 0.9657], ["O", "2i", 0.1313, 0.9317, 0.1715], ["O", "2i", 0.2563, 0.4629, 0.5448], ["O", "2i", 0.3937, 0.7905, 0.8476], ["O", "2i", 0.405, 0.2954, 0.8722], ["N", "2i", 0.1949, 0.6997, 0.3564], ["N", "2i", 0.2181, 0.0082, 0.4054], ["N", "2i", 0.3066, 0.0789, 0.6404], ["N", "2i", 0.3527, 0.6844, 0.7512]], "relaxed_in": "r²SCAN+rVV10", "starting_structure": "a measured one from the Crystallography Open Database"}, "ground_state": {"method": "r²SCAN+rVV10", "program": "our DFT code", "energy_above_hull_meV_per_atom": 257, "magnetic_order": "none"}, "notes_on_the_results": {"notes": ["What a shell has below the lowest energy that is counted, as in the 2s bands of N, O and F, is left out, so its count can be short. That limit may run through a band here, so the marks and centres of C 2p and N 2p may depend on it.", "The remaining notes are on the crystal's structure and ground state.", "Its volume ends 9% smaller than in the measured structure from which it began. The calculation leaves out thermal and zero-point expansion.", "Another structure of this formula, a measured one (COD 4504947) in space group P-1 too, made of separate C₃H₃O₃N₃ and C₃H₇ON groups, lies 148 meV per atom below the crystal.", "In our tests on crystals of molecules, so narrow a gap in r²SCAN+rVV10 was typically 25 to 40% narrower than HSE06's, which may itself be too narrow."]}, "run_times": {"this_property": ["Our DFT code, r²SCAN+rVV10 single point with density of states (48 atoms, 48 k-points, 504-point k-mesh for the density of states): 2.8 min on 16 vCPUs (Intel Xeon)."]}}